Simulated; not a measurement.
{"material": "amorphous Sc₀.₉Mg₀.₁O₁.₄₅ on monolayer MoTe₂", "family": "amorphous insulators on monolayer channels", "design": {"channel": "MoTe2", "host": "Sc", "guest": "Mg", "share": 0.1, "nitrogen": 0}, "what": "one periodic stack of amorphous Sc₀.₉Mg₀.₁O₁.₄₅ and monolayer MoTe₂, with two interfaces", "formula": "Mg6Mo12Sc54H8O91Te24", "method": "A stack is periodic, with one perfect trigonal prismatic sheet of 12 formula units between the two faces of a film of the insulator. The film was melted and quenched alone by the learned potential PET-MAD, with every mass set to 25 u, and four hydrogens on each face, which extra anions balance (two H₂O in an oxide). Restraints kept it within 21 Å, the anions apart, and each hydrogen on an anion near its face. That potential, with D3's dispersion, laid the sheet on the film and set the stack's height. Then r²SCAN+rVV10 relaxed its atoms for up to about eight steps at Γ, and r²SCAN at one other k-point lined up the sheet and the film's middle by the potentials at their atoms. The insulator's edges are medians over 6 cells of the glass alone, which PET-MAD quenched and r²SCAN relaxed. They are from PBE0 with 1/ε∞ of exact exchange, in one snapshot of PET-MAD's zero-point and 300 K vibrations. The sheet is cut from the 2H crystal, as r²SCAN+rVV10 relaxes that. Its edges are the free sheet's in HSE06, each moved as spin–orbit coupling moves r²SCAN's. The code is our DFT code, but for the crystal, the spin–orbit shifts and the glass's ε∞, which are VASP's.", "check_against_measurements": {"summary": "This method failed its check, against 20 barriers for holes by photoemission on MoS₂ and WS₂ of one or more layers. A change of insulator was 1.31 eV off (root mean square), where 0.5 was allowed and predicting no change gives 1.28. The values were 1.0 eV off, and the worst, one each of TiO₂ and ZnO, 2.5 eV. Three changes of channel on silica were 0.95 eV off, against 0.57. Six conduction edges by internal photoemission were from 0.4 eV too low to 1.4 eV too high. These figures are from before hydrogen was tethered to the anions in the melt. The channel's gap, which the barrier for electrons subtracts, is unchecked, as are the density, the permittivity and the bonds.", "properties": {}}, "caveats": ["The barriers rest on the dipoles of the film's faces, which the potential and the assumed amount of hydrogen set, and the standard errors leave that out. The potential feels no long-range field, and nothing keeps a film unpolarised. So a stack's barriers are for the film's middle, between faces whose own can differ by 2 eV. An insulator that is grown on a sheet may meet it quite differently, and its screening of the sheet's gap isn't included.", "A stack has a gap if r²SCAN gives it over 0.3 eV at its one k-point. The others are averaged in, and the mean is unsound if they are the majority.", "By our own rule, a cell is partly crystallised if its cations' strongest Bragg peak is over half a perfect crystal's. Glassy ones have 0.15 to 0.4 of it, and some lie between.", "The hybrid's gaps of these glasses can miss those of real films by about 2 eV either way. Silica's is 9.9 eV against a measured 8.9 (Afanas'ev and Stesmans, 2000).", "The quick quench leaves defects in some films, such as molecules of water, or silicon with under four anions."], "this_stack": {"electron_barrier_ev": 2.706, "hole_barrier_ev": 1.885, "r2scan_gap_at_one_k_point_ev": 1.534}, "mean_of_all_stacks": {"electron_barrier_ev": 2.63, "hole_barrier_ev": 1.961, "percent_with_a_gap": 100.0}, "partly_crystallised": false, "strongest_bragg_peak_of_the_cations": 0.282, "closest_pair_across_without_hydrogen": {"atoms": "Te–O", "angstrom": 3.25}, "hydrogens_on_no_anion": 0, "oxygens_with_two_or_more_hydrogens": 0, "quench_ps": 15.0, "structure_from_learned_potential": {"lattice_angstrom": [[12.271, 0.0, 0.0], [-6.135, 10.627, 0.0], [0.0, 0.0, 26.853]], "sites_fractional": [["Mo", 0.1688, 0.65, 0.0633], ["Te", 0.8347, 0.3151, 0.9975], ["Te", 0.8361, 0.316, 0.1309], ["Mo", 0.3366, 0.983, 0.0637], ["Te", 0.001, 0.6483, 0.9967], ["Te", 0.0021, 0.6493, 0.1304], ["Mo", 0.1688, 0.1492, 0.0631], ["Te", 0.8345, 0.8153, 0.9968], ["Te", 0.835, 0.8153, 0.1307], ["Mo", 0.3356, 0.4829, 0.0631], ["Te", 0.001, 0.1484, 0.9969], ["Te", 0.0024, 0.1482, 0.1301], ["Mo", 0.502, 0.8157, 0.0644], ["Te", 0.1679, 0.4822, 0.9967], ["Te", 0.1699, 0.4839, 0.1297], ["Mo", 0.5018, 0.3155, 0.0639], ["Te", 0.1689, 0.9818, 0.9968], ["Te", 0.1681, 0.9812, 0.1293], ["Mo", 0.6686, 0.6492, 0.0639], ["Te", 0.3358, 0.3155, 0.9966], ["Te", 0.3348, 0.3165, 0.13], ["Mo", 0.8351, 0.9815, 0.064], ["Te", 0.5025, 0.65, 0.9968], ["Te", 0.5013, 0.6481, 0.1306], ["Mo", 0.6684, 0.1487, 0.0643], ["Te", 0.3362, 0.8162, 0.9968], ["Te", 0.3349, 0.8157, 0.1306], ["Mo", 0.835, 0.4824, 0.0641], ["Te", 0.5031, 0.1492, 0.9969], ["Te", 0.5014, 0.1493, 0.1311], ["Mo", 0.0008, 0.8151, 0.0634], ["Te", 0.6684, 0.482, 0.9972], ["Te", 0.6679, 0.4821, 0.1309], ["Mo", 0.0021, 0.3155, 0.0639], ["Te", 0.6682, 0.9815, 0.9978], ["Te", 0.6691, 0.9821, 0.1311], ["O", 0.4438, 0.0464, 0.8538], ["Sc", 0.2237, 0.2064, 0.392], ["Sc", 0.6871, 0.1379, 0.5252], ["Sc", 0.3754, 0.7694, 0.7961], ["Mg", 0.328, 0.9931, 0.3742], ["Sc", 0.4151, 0.4376, 0.6704], ["O", 0.3794, 0.0009, 0.6303], ["Sc", 0.886, 0.0715, 0.3489], ["O", 0.1596, 0.7708, 0.7086], ["O", 0.8528, 0.543, 0.4887], ["Sc", 0.2522, 0.6865, 0.3907], ["Sc", 0.2155, 0.1235, 0.4927], ["O", 0.9399, 0.8148, 0.5235], ["Sc", 0.2514, 0.5224, 0.7397], ["O", 0.4138, 0.6919, 0.7413], ["Sc", 0.7684, 0.6474, 0.5215], ["Sc", 0.529, 0.2031, 0.43], ["O", 0.5172, 0.5175, 0.3799], ["O", 0.2963, 0.1472, 0.5761], ["O", 0.2352, 0.963, 0.5044], ["O", 0.9658, 0.247, 0.3926], ["O", 0.4002, 0.7602, 0.446], ["O", 0.108, 0.9638, 0.6308], ["Sc", 0.3416, 0.8953, 0.6946], ["Mg", 0.1297, 0.6449, 0.6535], ["Sc", 0.0368, 0.9284, 0.3667], ["Sc", 0.4846, 0.7326, 0.5135], ["O", 0.5723, 0.2078, 0.5019], ["O", 0.8619, 0.1333, 0.5451], ["O", 0.2494, 0.2228, 0.6706], ["O", 0.8615, 0.8993, 0.3582], ["Sc", 0.9687, 0.3377, 0.5738], ["O", 0.3136, 0.7488, 0.6395], ["O", 0.1135, 0.5881, 0.3395], ["O", 0.098, 0.5142, 0.7053], ["O", 0.0647, 0.0712, 0.539], ["O", 0.0297, 0.3717, 0.4996], ["O", 0.1165, 0.6823, 0.4912], ["O", 0.3187, 0.2083, 0.7906], ["O", 0.6853, 0.1711, 0.253], ["O", 0.9064, 0.1126, 0.279], ["Sc", 0.5919, 0.408, 0.346], ["Sc", 0.6362, 0.9866, 0.4283], ["Sc", 0.2386, 0.4267, 0.4672], ["O", 0.9466, 0.7571, 0.4095], ["O", 0.7968, 0.0413, 0.6941], ["O", 0.5057, 0.8313, 0.8532], ["Sc", 0.6403, 0.0403, 0.7229], ["Sc", 0.4048, 0.1068, 0.786], ["Sc", 0.7945, 0.8277, 0.4243], ["Sc", 0.6758, 0.7531, 0.6021], ["O", 0.5625, 0.2685, 0.7868], ["O", 0.1896, 0.9766, 0.3293], ["O", 0.6243, 0.3995, 0.4251], ["Sc", 0.0678, 0.8749, 0.7182], ["Sc", 0.7377, 0.5945, 0.6795], ["O", 0.1043, 0.0007, 0.4329], ["O", 0.8909, 0.4294, 0.7591], ["O", 0.5391, 0.2701, 0.611], ["O", 0.5785, 0.6293, 0.6632], ["Sc", 0.198, 0.6774, 0.5546], ["Sc", 0.312, 0.1206, 0.2914], ["O", 0.0797, 0.1227, 0.3427], ["O", 0.6491, 0.0822, 0.6002], ["O", 0.7633, 0.1759, 0.4537], ["O", 0.9054, 0.3518, 0.3162], ["O", 0.7752, 0.5344, 0.3404], ["Sc", 0.4872, 0.6634, 0.4023], ["O", 0.309, 0.0365, 0.7192], ["Sc", 0.3869, 0.1676, 0.6579], ["O", 0.7085, 0.6446, 0.4485], ["O", 0.1067, 0.2914, 0.5945], ["Sc", 0.7055, 0.2863, 0.6298], ["O", 0.1028, 0.7544, 0.5958], ["O", 0.4403, 0.574, 0.4687], ["O", 0.0369, 0.2526, 0.7438], ["O", 0.6368, 0.2582, 0.3609], ["Sc", 0.2393, 0.9476, 0.5798], ["O", 0.5218, 0.7735, 0.5922], ["O", 0.0978, 0.5169, 0.5962], ["O", 0.5716, 0.9487, 0.5028], ["O", 0.7928, 0.3241, 0.5584], ["Sc", 0.1098, 0.4153, 0.3591], ["O", 0.311, 0.527, 0.6652], ["O", 0.7751, 0.6592, 0.5991], ["O", 0.5235, 0.4648, 0.2829], ["O", 0.0366, 0.0232, 0.7449], ["O", 0.2999, 0.5864, 0.536], ["Sc", 0.2469, 0.4674, 0.5954], ["Sc", 0.9018, 0.0724, 0.7521], ["O", 0.6375, 0.8293, 0.4085], ["Sc", 0.3698, 0.453, 0.3279], ["O", 0.16, 0.5198, 0.4272], ["O", 0.7347, 0.0516, 0.788], ["Sc", 0.8041, 0.2642, 0.3842], ["Sc", 0.4804, 0.9176, 0.6003], ["O", 0.028, 0.3114, 0.2235], ["Sc", 0.8059, 0.5682, 0.4169], ["O", 0.2348, 0.8385, 0.4143], ["Sc", 0.3696, 0.9014, 0.4718], ["Sc", 0.0913, 0.2111, 0.2707], ["O", 0.9116, 0.7531, 0.6815], ["O", 0.8524, 0.9955, 0.459], ["O", 0.4242, 0.0593, 0.3089], ["Sc", 0.9328, 0.5174, 0.3309], ["O", 0.3456, 0.8549, 0.5467], ["O", 0.1362, 0.2307, 0.4602], ["Mg", 0.0558, 0.6129, 0.7606], ["O", 0.7669, 0.4502, 0.6679], ["Mg", 0.5967, 0.1125, 0.317], ["O", 0.3339, 0.4121, 0.7463], ["O", 0.4882, 0.0195, 0.4164], ["Sc", 0.0799, 0.8286, 0.4663], ["O", 0.6826, 0.7634, 0.5272], ["O", 0.4833, 0.3302, 0.6997], ["Sc", 0.0052, 0.508, 0.468], ["Sc", 0.9529, 0.1914, 0.4681], ["O", 0.0168, 0.7522, 0.7796], ["O", 0.6997, 0.1212, 0.8946], ["O", 0.2001, 0.145, 0.2374], ["O", 0.9022, 0.4617, 0.4036], ["Sc", 0.4544, 0.3245, 0.5586], ["Sc", 0.9643, 0.7955, 0.608], ["O", 0.3492, 0.1478, 0.4191], ["Sc", 0.5248, 0.4697, 0.4586], ["O", 0.385, 0.4154, 0.5971], ["Sc", 0.882, 0.9558, 0.5308], ["Sc", 0.1945, 0.2088, 0.7416], ["Sc", 0.451, 0.7132, 0.6666], ["Sc", 0.6022, 0.0238, 0.8393], ["O", 0.6108, 0.4685, 0.5258], ["Sc", 0.7149, 0.3748, 0.7401], ["O", 0.2096, 0.6218, 0.7943], ["Sc", 0.4855, 0.3791, 0.7696], ["O", 0.3598, 0.2753, 0.3328], ["O", 0.6704, 0.517, 0.7485], ["O", 0.8821, 0.2697, 0.6418], ["O", 0.8297, 0.9265, 0.6047], ["O", 0.2594, 0.3889, 0.3934], ["Mg", 0.8641, 0.2388, 0.258], ["Sc", 0.9508, 0.3457, 0.7113], ["Mg", 0.7088, 0.384, 0.5129], ["O", 0.5223, 0.9066, 0.6764], ["O", 0.4588, 0.954, 0.7682], ["O", 0.673, 0.208, 0.7024], ["O", 0.3671, 0.3205, 0.4916], ["Sc", 0.1427, 0.1447, 0.6059], ["O", 0.7179, 0.079, 0.359], ["O", 0.3605, 0.6253, 0.3514], ["O", 0.1913, 0.3816, 0.3], ["Sc", 0.8061, 0.0808, 0.6203], ["H", 0.5871, 0.541, 0.2674], ["H", 0.6347, 0.1438, 0.2235], ["H", 0.0873, 0.3987, 0.2292], ["H", 0.1697, 0.0914, 0.2084], ["H", 0.7882, 0.1784, 0.8981], ["H", 0.4529, 0.0927, 0.8839], ["H", 0.9488, 0.7384, 0.8011], ["H", 0.5073, 0.793, 0.8842]]}, "structure_after_r2scan": {"lattice_angstrom": [[12.271, 0.0, 0.0], [-6.135, 10.627, 0.0], [0.0, 0.0, 26.853]], "sites_fractional": [["Mo", 0.184, 0.6448, 0.0537], ["Te", 0.8509, 0.3104, 0.9871], ["Te", 0.8506, 0.3101, 0.1209], ["Mo", 0.3513, 0.9768, 0.0539], ["Te", 0.0168, 0.6432, 0.9865], ["Te", 0.017, 0.6435, 0.1208], ["Mo", 0.1842, 0.1449, 0.0534], ["Te", 0.8504, 0.8101, 0.9864], ["Te", 0.8504, 0.8102, 0.1209], ["Mo", 0.3514, 0.4771, 0.0535], ["Te", 0.0168, 0.1437, 0.9866], ["Te", 0.0169, 0.1429, 0.1207], ["Mo", 0.5163, 0.8097, 0.0542], ["Te", 0.1836, 0.477, 0.987], ["Te", 0.1847, 0.4777, 0.1202], ["Mo", 0.5165, 0.3102, 0.0539], ["Te", 0.1841, 0.9769, 0.9869], ["Te", 0.1834, 0.9767, 0.1198], ["Mo", 0.6842, 0.6444, 0.0537], ["Te", 0.3509, 0.3105, 0.9863], ["Te", 0.3505, 0.311, 0.1208], ["Mo", 0.8507, 0.9761, 0.0537], ["Te", 0.5175, 0.6446, 0.9867], ["Te", 0.5172, 0.6433, 0.1209], ["Mo", 0.6841, 0.1438, 0.0537], ["Te", 0.3507, 0.8106, 0.9866], ["Te", 0.3502, 0.8101, 0.1212], ["Mo", 0.8508, 0.4769, 0.0539], ["Te", 0.5176, 0.144, 0.9871], ["Te", 0.5175, 0.1439, 0.1209], ["Mo", 0.0158, 0.8091, 0.0536], ["Te", 0.6839, 0.4768, 0.987], ["Te", 0.6837, 0.4772, 0.1207], ["Mo", 0.0169, 0.3098, 0.0541], ["Te", 0.6832, 0.9761, 0.9871], ["Te", 0.6842, 0.9768, 0.1208], ["O", 0.4261, 0.0343, 0.8553], ["Sc", 0.2201, 0.2079, 0.3943], ["Sc", 0.6845, 0.1397, 0.5278], ["Sc", 0.3647, 0.7697, 0.7992], ["Mg", 0.3261, 0.9957, 0.3763], ["Sc", 0.4114, 0.4393, 0.6734], ["O", 0.3757, 0.0004, 0.6336], ["Sc", 0.8849, 0.0743, 0.3515], ["O", 0.1579, 0.7699, 0.7117], ["O", 0.8503, 0.5453, 0.4908], ["Sc", 0.2494, 0.6891, 0.392], ["Sc", 0.2126, 0.1261, 0.4956], ["O", 0.936, 0.8165, 0.5254], ["Sc", 0.2443, 0.5226, 0.7423], ["O", 0.4026, 0.6967, 0.7429], ["Sc", 0.7651, 0.6481, 0.5245], ["Sc", 0.5268, 0.2047, 0.4322], ["O", 0.5108, 0.5145, 0.3829], ["O", 0.2937, 0.1474, 0.5809], ["O", 0.2324, 0.9659, 0.5069], ["O", 0.964, 0.2489, 0.3952], ["O", 0.3951, 0.7591, 0.4483], ["O", 0.1051, 0.9651, 0.6344], ["Sc", 0.339, 0.8939, 0.697], ["Mg", 0.1261, 0.6435, 0.6569], ["Sc", 0.0335, 0.9292, 0.3692], ["Sc", 0.4816, 0.7322, 0.5155], ["O", 0.5699, 0.2092, 0.5046], ["O", 0.8606, 0.1365, 0.5473], ["O", 0.2419, 0.2229, 0.6741], ["O", 0.8578, 0.9016, 0.3616], ["Sc", 0.9671, 0.3407, 0.5762], ["O", 0.3096, 0.7488, 0.641], ["O", 0.1089, 0.5918, 0.3416], ["O", 0.0897, 0.5108, 0.7083], ["O", 0.0626, 0.0712, 0.5422], ["O", 0.0272, 0.3759, 0.5017], ["O", 0.1143, 0.6857, 0.4942], ["O", 0.3122, 0.2085, 0.7934], ["O", 0.6878, 0.1763, 0.2543], ["O", 0.9062, 0.1166, 0.2818], ["Sc", 0.5886, 0.4096, 0.3488], ["Sc", 0.6343, 0.9891, 0.4306], ["Sc", 0.2316, 0.4325, 0.4683], ["O", 0.9437, 0.7604, 0.4126], ["O", 0.7958, 0.0435, 0.6964], ["O", 0.5006, 0.8315, 0.8543], ["Sc", 0.6386, 0.0408, 0.7248], ["Sc", 0.3944, 0.1042, 0.7889], ["Sc", 0.791, 0.8288, 0.4276], ["Sc", 0.6724, 0.7548, 0.6048], ["O", 0.5546, 0.2644, 0.7887], ["O", 0.1851, 0.9737, 0.3314], ["O", 0.6232, 0.4013, 0.428], ["Sc", 0.0698, 0.8789, 0.7211], ["Sc", 0.7349, 0.5969, 0.683], ["O", 0.104, 0.006, 0.4349], ["O", 0.8862, 0.4322, 0.7636], ["O", 0.5353, 0.2662, 0.615], ["O", 0.5739, 0.6306, 0.6662], ["Sc", 0.1959, 0.6794, 0.5579], ["Sc", 0.3054, 0.1187, 0.2931], ["O", 0.0773, 0.1227, 0.3445], ["O", 0.648, 0.0842, 0.6031], ["O", 0.761, 0.179, 0.4561], ["O", 0.907, 0.3543, 0.3185], ["O", 0.7713, 0.5368, 0.3428], ["Sc", 0.483, 0.6624, 0.4049], ["O", 0.3002, 0.0325, 0.7221], ["Sc", 0.3784, 0.1661, 0.6607], ["O", 0.704, 0.6448, 0.4514], ["O", 0.1034, 0.2921, 0.5965], ["Sc", 0.7043, 0.2884, 0.6328], ["O", 0.0998, 0.7563, 0.5987], ["O", 0.4348, 0.5722, 0.4712], ["O", 0.0284, 0.2509, 0.7473], ["O", 0.6356, 0.2609, 0.3632], ["Sc", 0.2361, 0.948, 0.5826], ["O", 0.5172, 0.7732, 0.5942], ["O", 0.0963, 0.5184, 0.5991], ["O", 0.5679, 0.9501, 0.5053], ["O", 0.7899, 0.3262, 0.561], ["Sc", 0.1045, 0.4171, 0.3599], ["O", 0.3064, 0.5273, 0.6679], ["O", 0.7718, 0.6616, 0.6025], ["O", 0.521, 0.4661, 0.2855], ["O", 0.0339, 0.0245, 0.748], ["O", 0.2968, 0.5876, 0.5382], ["Sc", 0.2445, 0.4676, 0.5978], ["Sc", 0.8964, 0.0696, 0.7555], ["O", 0.6329, 0.8291, 0.4127], ["Sc", 0.3642, 0.4527, 0.3298], ["O", 0.1551, 0.5229, 0.4285], ["O", 0.7283, 0.0477, 0.79], ["Sc", 0.8021, 0.2664, 0.3864], ["Sc", 0.4782, 0.9194, 0.6026], ["O", 0.0257, 0.304, 0.2213], ["Sc", 0.8031, 0.5707, 0.4192], ["O", 0.2323, 0.8407, 0.4168], ["Sc", 0.3659, 0.9012, 0.4742], ["Sc", 0.0903, 0.2105, 0.2725], ["O", 0.9112, 0.7536, 0.6849], ["O", 0.8503, 0.9981, 0.4617], ["O", 0.4229, 0.0647, 0.3108], ["Sc", 0.9287, 0.5191, 0.3326], ["O", 0.3423, 0.8575, 0.5494], ["O", 0.1353, 0.2362, 0.4642], ["Mg", 0.0494, 0.6118, 0.7641], ["O", 0.7626, 0.4518, 0.6716], ["Mg", 0.5961, 0.1173, 0.3181], ["O", 0.3299, 0.414, 0.7494], ["O", 0.4856, 0.0206, 0.419], ["Sc", 0.0771, 0.8309, 0.4693], ["O", 0.6786, 0.7633, 0.5298], ["O", 0.4754, 0.3277, 0.7024], ["Sc", 0.0022, 0.5115, 0.4699], ["Sc", 0.9508, 0.1941, 0.4707], ["O", 0.0197, 0.7575, 0.7836], ["O", 0.6954, 0.1397, 0.8898], ["O", 0.1964, 0.1415, 0.2374], ["O", 0.899, 0.4635, 0.4053], ["Sc", 0.4538, 0.3228, 0.562], ["Sc", 0.9613, 0.7972, 0.6117], ["O", 0.3495, 0.1518, 0.4183], ["Sc", 0.5207, 0.4686, 0.4618], ["O", 0.382, 0.4139, 0.6003], ["Sc", 0.8802, 0.9577, 0.5335], ["Sc", 0.1874, 0.2109, 0.7449], ["Sc", 0.4469, 0.7135, 0.6689], ["Sc", 0.5925, 0.0235, 0.839], ["O", 0.6088, 0.4692, 0.5292], ["Sc", 0.7106, 0.3763, 0.7439], ["O", 0.2022, 0.6191, 0.798], ["Sc", 0.4783, 0.377, 0.7722], ["O", 0.3487, 0.2744, 0.3332], ["O", 0.6621, 0.5158, 0.7514], ["O", 0.8812, 0.2718, 0.6439], ["O", 0.8269, 0.9281, 0.607], ["O", 0.2538, 0.3903, 0.3951], ["Mg", 0.8669, 0.243, 0.2594], ["Sc", 0.9397, 0.3423, 0.7152], ["Mg", 0.7069, 0.3855, 0.5147], ["O", 0.5193, 0.907, 0.6783], ["O", 0.458, 0.9573, 0.7699], ["O", 0.6851, 0.2149, 0.7064], ["O", 0.3694, 0.3139, 0.4944], ["Sc", 0.1394, 0.1459, 0.6092], ["O", 0.7157, 0.081, 0.3613], ["O", 0.3561, 0.625, 0.3538], ["O", 0.1857, 0.3818, 0.3014], ["Sc", 0.8063, 0.0846, 0.6227], ["H", 0.5851, 0.5438, 0.2712], ["H", 0.6374, 0.1553, 0.2248], ["H", 0.0877, 0.3921, 0.2219], ["H", 0.1713, 0.0968, 0.2062], ["H", 0.7774, 0.2113, 0.8844], ["H", 0.431, 0.0757, 0.8865], ["H", 0.9537, 0.7478, 0.8056], ["H", 0.5147, 0.7906, 0.882]]}, "definitions": "The barrier for holes is the channel's valence edge less the insulator's, and that for electrons is the insulator's conduction edge less the channel's. By our own rule, the glass's valence edge passes over one filled level for every 20 anions, which in oxides usually puts it 0.2 to 0.7 eV under the highest, and with nitrogen can put it further. Its conduction edge passes over up to as many empty levels that are spread over fewer than ten atoms.", "run_times": ["r²SCAN and HSE06 on the channel in our DFT code, 2 runs (3 to 12 atoms): 17 to 235 s each on 16 vCPUs (AMD EPYC, Intel Xeon).", "melt, quench and vibrations of the glass with PET-MAD, 6 runs (108 atoms): 917 to 2,908 s each on 4 vCPUs (AMD EPYC, Intel Xeon).", "r²SCAN relaxation of the glass in our DFT code, 6 runs (108 atoms): 104 to 347 s each on 16 vCPUs (AMD EPYC, Intel Xeon).", "levels of the glass in our DFT code, once with HSE06 and twice with dielectric-dependent PBE0, 6 runs (108 atoms): 238 to 462 s each on 16 vCPUs (AMD EPYC).", "melt and quench of the film with PET-MAD, 16 runs (159 atoms): 1,037 to 3,453 s each on 4 vCPUs (AMD EPYC, Intel Xeon).", "relaxation of the sheet on the film with PET-MAD and D3, 16 runs (195 atoms): 449 to 844 s each on 4 vCPUs (AMD EPYC).", "r²SCAN+rVV10 relaxation of the stack in our DFT code, 15 runs (195 atoms): 122 to 194 s each on 16 vCPUs (AMD EPYC).", "r²SCAN+rVV10 relaxation of the stack in our DFT code, with no result as it stopped with an error, 2 runs: 103 to 145 s each on 16 vCPUs (AMD EPYC)."]}